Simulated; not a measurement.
{"formula": "PdO2", "space_group": "R-3m", "property": "spin–orbit splittings at the band edges", "method": {"name": "r²SCAN with spin–orbit coupling", "program": "dft", "known_error": "In our tests on 11 semiconductors with no atom heavier than tellurium, r²SCAN's split-off energies were typically 5% under the measured ones (in Carrier and Wei, arXiv:cond-mat/0403409), while its gaps are usually too narrow, and its spin splittings have had only one test against measurement (Sakano et al., arXiv:1205.3005)."}, "notes": ["The bands, and so the gap, were made self-consistent with spin–orbit coupling, with no atom moved.", "The crystal has an inversion, which with time reversal keeps every level twofold, so no band's spins are split.", "Coordinates of k are in the reciprocal axes of the conventional cell.", "The remaining notes are on the crystal's structure and ground state.", "In our tests on compounds of Rh, Ir, Pd, Pt or Au with oxygen or a halogen, the gap in r²SCAN+rVV10 was typically 30 to 50% narrower than HSE06's, which may itself be too wide."], "caution": "The crystal's structure or ground state is in some doubt; see the notes after the results.", "structure": {"cell": {"a": 3.036, "c": 14.631}, "sites": [["Pd", "3a", 0, 0, 0], ["O", "6c", 0, 0, 0.4002]], "relaxed_in": "r²SCAN+rVV10", "starting_structure": "a calculated one from the Alexandria database"}, "values": {"r²SCAN_gap_without_the_coupling_eV": 1.37, "r²SCAN_gap_with_the_coupling_eV": 1.38, "valence_top_at": "near k = (0.08, 0.02, 1.5)", "conduction_bottom_at": "near k = (0, 0.3, 0.98)", "valence_spin_splitting_meV": 0, "valence_spin_splitting_coefficient_α_eV_Å": 0, "conduction_spin_splitting_meV": 0, "conduction_spin_splitting_coefficient_α_eV_Å": 0}, "ground_state": {"method": "r²SCAN+rVV10", "program": "dft", "energy_above_hull_meV_per_atom": 68, "magnetic_order": "none"}, "notes_on_the_results": {"notes": ["Without the coupling, neither edge is a threefold level that lies clear of the other bands, so no split-off energy is given.", "The remaining notes are on the crystal's structure and ground state.", "The crystal lies 68 meV per atom above another structure of this formula, one built by analogy with a form of PtO₂, in space group Pnnm."]}, "run_times": {"this_property": ["r²SCAN single point, 2 runs (3 atoms): 5 s (256 k-points) and 7 s (864 k-points) on 4 vCPUs (Intel Xeon).", "r²SCAN single point with band energies, 3 runs (3 atoms, 256 k-points): from 5 s (bands at 11 k-points) to 7 s (bands at 156 k-points) on 4 vCPUs, summing to 18 s.", "r²SCAN+SOC single point with band energies (3 atoms, 256 k-points, with a search for the band edges over many further k-points): 9 s on 4 vCPUs (Intel Xeon).", "Together these used 2.6 vCPU-minutes."]}}